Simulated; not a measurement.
{"formula": "Pr2Fe2O3Se2", "space_group": "I4/mmm", "property": "relaxed structure and formation energy", "method": {"name": "r²SCAN", "program": "our DFT code", "known_error": "On compounds of trivalent lanthanides with 4f in the core in our tests, it missed measured volumes by 1.5% and five formation enthalpies by 0.1 eV per atom on average. Its competing phases and elements may have used one too. Put on one zero, their energies agreed within 0.13 meV per atom in nine of ten, but about one magnetic run in fifty ended in another state."}, "notes": ["A learned potential took the relaxation's first steps, and DFT finished it. No distortion of lower symmetry was looked for, except any that an order of spins or orbitals brings, so the crystal may be unstable against one.", "The hull is built from a list of measured and predicted phases of these elements, in the same method. Most of those were relaxed by a learned potential and then loosely by DFT, which in a few left the potential's cell as it was.", "A label such as O1 counts that element's sites, in the structure's order.", "Our list of phases has no other structure of this formula, so none was compared.", "Pr is calculated as trivalent, with its 4f electrons held in the core, so their moment and levels are left out. Its PAW file is pslibrary's, regenerated with an added f projector that was set by agreement with VASP.", "Holding 4f in the core leaves false steps in formation energy from one lanthanide to the next. In our tests against measurement, and relative to La₂O₃, the sesquioxides in plain r²SCAN are bound too weakly by 0.4 eV for each Pr, 0.25 for Nd and 0.1 for Sm, and too strongly by up to 0.1 for Tb to Er and 0.2 for Tm. Gd's and Lu's, with 4f in the valence, are 0.15 and 0.2 too weak on that scale. The steps are smaller in alloys. The energy above the hull mostly cancels these steps. A frozen 4f shell overstates the lanthanides' contraction. In our r²SCAN tests against measured cells, insulators' volumes were typically 2% too large with Pr or Nd and 1 to 2% too small with Dy to Tm, against 0.5% too large with Y, La or Lu. Pr's filled 4f level can really lie above the anions' bands, and narrow the gap greatly. Pr₂O₃'s measured optical gap is 3.9 eV (quoted by Boust et al., arXiv:2110.00400), while in our test HSE06 gave 5.3 with Pr's 4f shell frozen.", "Its gap is called direct or indirect in the zone of the magnetic cell, which is 4 times as large as the crystal's primitive cell and folds its bands.", "r²SCAN can choose the wrong magnetic order, or give one to a crystal that really has none.", "r²SCAN puts the magnetic metals Cr, Fe and Co too low in energy beside many of their compounds, so this crystal's energy above the hull may be too high."], "caution": "Some of these results are doubtful; see the notes after them.", "structure": {"cell": {"a": 4.044, "c": 18.796}, "sites": [["Pr", "4e", 0, 0, 0.1853], ["Fe", "4c", 0, 0.5, 0], ["O", "2a", 0, 0, 0], ["O", "4d", 0, 0.5, 0.25], ["Se", "4e", 0, 0, 0.404]], "relaxed_in": "r²SCAN", "before_relaxation": {"source": "a calculated one from the Materials Project", "space_group": "I4/mmm", "cell": {"a": 4.114, "c": 18.941}, "sites": [["Pr", "4e", 0, 0, 0.1874], ["Fe", "4c", 0, 0.5, 0], ["O", "2a", 0, 0, 0], ["O", "4d", 0, 0.5, 0.25], ["Se", "4e", 0, 0, 0.4014]]}}, "values": {"formation_energy_eV_per_atom": -2.186, "energy_above_hull_meV_per_atom": 43, "band_gap_eV": 0.63, "gap_is_direct": true, "least_direct_gap_eV": 0.63, "density_g_per_cm3": 6.48, "volume_Å3_per_atom": 17.08, "magnetic_order_without_4f_moments": "antiferromagnetic", "kind_of_order_is_decided_in_this_method": true, "net_moment_without_4f_moments_μB_per_formula_unit": 0.0, "dimensions_of_bonding": 3, "is_polar": false, "nearest_neighbours_Å": {"Fe–O": 2.02, "Pr–O": 2.36, "Fe–Se": 2.71}, "neighbours": {"Pr": "4 O at 2.36 Å and 4 Se at 3.32 Å [1 more Se at 4.11 Å]", "Fe": "2 O at 2.02 Å (180° apart), 4 Se at 2.71 Å and 4 Fe at 2.86 Å [FeO₂Se₄ octahedron, angles 83 to 97°]", "O1": "4 Fe at 2.02 Å", "O2": "4 Pr at 2.36 Å", "Se": "4 Fe at 2.71 Å and 4 Pr at 3.32 Å"}, "shortest_distances_of_other_pairs_Å": {"Pr–Pr": 3.75}, "lowest_mixture_of_other_formulas": [{"formula": "Pr2O2Se", "space_group": "P-3m1", "share_of_atoms": 0.417, "formation_energy_eV_per_atom": -3.261, "structure_is_from": "the Materials Project"}, {"formula": "FeSe", "space_group": "P4/nmm", "share_of_atoms": 0.278, "formation_energy_eV_per_atom": -0.411, "structure_is_from": "the Materials Project"}, {"formula": "PrFeO3", "space_group": "Pnma", "share_of_atoms": 0.278, "formation_energy_eV_per_atom": -2.723, "structure_is_from": "the Materials Project"}, {"formula": "Fe", "share_of_atoms": 0.028}], "energy_above_that_mixture_meV_per_atom": 43}, "measured": ["The measured magnetic order of its Fe atoms is antiferromagnetic, in a 2k pattern, at 1.5 K, by neutron diffraction, on a powder (Oogarah et al., arXiv:1704.05750, 2017).", "The measured ordered moment of its Fe atoms is 3.36 μB, at 1.5 K, by neutron diffraction, on a powder (Oogarah et al., arXiv:1704.05750, 2017).", "The measured Néel temperature of its Fe atoms is 88.6 K (quoted by Oogarah et al., arXiv:1704.05750, 2017).", "A real order can be non-collinear, or repeat over a longer distance than any of the few arrangements that are calculated.", "An ordered moment that is measured by neutrons includes the orbital part, and in an antiferromagnet is lowered by zero-point fluctuations of the spins, while a calculated one is the spin within a sphere."], "notes_on_the_results": {"notes": ["Through its 4 O and 4 Se, Pr shares faces with 4 Pr, edges with 4 Pr and 4 Fe, and corners with 4 Pr and 8 Fe. Through its 2 O and 4 Se, Fe shares faces with 4 Fe, edges with 4 Pr and 2 Fe, and corners with 8 Pr and 2 Fe (Fe–O–Fe 180°).", "The formation energy is relative to double hcp Pr, ferromagnetic bcc Fe, O₂ molecules and trigonal Se.", "The relaxed crystal is itself among the listed phases, one from the Materials Project, and the Materials Project or the COD lists a sample in its space group.", "Without a U, the gap in r²SCAN of a compound with moments on an open d shell can be several times too narrow."]}, "run_times": {"relaxation_and_ground_state": ["The learned potential PET-OMat, first guess at the structure, which DFT may not use (9 atoms): 7 s on 4 vCPUs (Intel Xeon).", "Our DFT code, r²SCAN single point, 5 runs (9 atoms, spin-polarised): from 14 s (64 k-points) to 50 s (576 k-points) on 4 vCPUs (AMD EPYC), summing to 2.9 min.", "Our DFT code, r²SCAN single point (18 atoms, 196 k-points, spin-polarised, light settings): 12 s on 16 vCPUs (AMD EPYC).", "Our DFT code, r²SCAN relaxation (9 atoms, 243 k-points, spin-polarised, 6 steps): 57 s on 16 vCPUs (AMD EPYC).", "Our DFT code, r²SCAN single point (9 atoms, 400 k-points, light settings): 11 s on 4 vCPUs (AMD EPYC).", "Our DFT code, r²SCAN single point, 9 runs (spin-polarised): from 9 s (9 atoms, 400 k-points, light settings) to 69 s (18 atoms, 288 k-points, light settings) on 16 vCPUs (AMD EPYC), summing to 4.8 min.", "Our DFT code, r²SCAN relaxation (18 atoms, 80 k-points, spin-polarised, 6 steps): 34 s on 16 vCPUs (AMD EPYC).", "Our DFT code, r²SCAN single point with band energies, 3 runs (36 atoms, 98 k-points, spin-polarised): from 63 s (bands at 10 k-points) to 2.5 min (bands at 107 k-points) on 16 vCPUs (AMD EPYC), summing to 4.8 min.", "Together these used 3.2 vCPU-hours."]}}